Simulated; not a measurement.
{"formula": "CrPd9Ga2", "space_group": "P4/mmm", "property": "electric field gradients and quadrupole couplings", "method": {"name": "r²SCAN", "program": "our DFT code", "known_error": "In our tests on 74 crystals, none a known magnet or with a U, 83 quadrupole couplings lay typically 10% from the measured ones, but small ones can be far off, and in four salts with nearly degenerate d orbitals Fe's Mössbauer splittings were mostly 1.6 to 3 times too large."}, "notes": ["The gradients are for atoms at rest. Vzz is the tensor's principal value of largest size. A coupling is the size of eQVzz/h, for the isotope's tabulated quadrupole moment Q (Stone, IAEA, INDC(NDS)-0833, 2021). A site's number counts its element's sites in the structure's order.", "The gradients are those of the magnetic state, whose order, uneven filling of the orbitals or slight distortion can give a site a gradient or an asymmetry that the structure's symmetry forbids. Where it makes a site's atoms differ, the largest is given. An NQR line leaves out the hyperfine field of that order, which would split it.", "The remaining notes are on the crystal's structure and ground state.", "r²SCAN puts the magnetic metals Cr, Fe and Co too low in energy beside many of their compounds, so one that has been made can seem unstable, most of all where that element is among its competing phases.", "r²SCAN can give a metal moments that are too large, or that the real one lacks, and can choose the wrong order."], "caution": "Some of these results are doubtful; see the notes after them.", "structure": {"cell": {"a": 3.903, "c": 11.554}, "sites": [["Cr", "1a", 0, 0, 0], ["Pd", "1c", 0.5, 0.5, 0], ["Pd", "2e", 0, 0.5, 0.5], ["Pd", "2h", 0.5, 0.5, 0.3329], ["Pd", "4i", 0, 0.5, 0.1671], ["Ga", "2g", 0, 0, 0.3366]], "relaxed_in": "r²SCAN", "starting_structure": "a calculated one from the Alexandria database"}, "values": {"sites": {"Cr": {"Vzz_1e21_V_per_m2": 1.43, "asymmetry": 0.0, "isotope": "53Cr", "quadrupole_coupling_size_MHz": 5.2, "highest_NQR_line_MHz": 2.6}, "Pd1": {"Vzz_1e21_V_per_m2": -3.96, "asymmetry": 0.0, "isotope": "105Pd", "quadrupole_coupling_size_MHz": 63.3, "highest_NQR_line_MHz": 19.0}, "Pd2": {"Vzz_1e21_V_per_m2": -5.73, "asymmetry": 0.16, "isotope": "105Pd", "quadrupole_coupling_size_MHz": 91.5, "highest_NQR_line_MHz": 27.3}, "Pd3": {"Vzz_1e21_V_per_m2": -4.51, "asymmetry": 0.0, "isotope": "105Pd", "quadrupole_coupling_size_MHz": 72.0, "highest_NQR_line_MHz": 21.6}, "Pd4": {"Vzz_1e21_V_per_m2": -4.17, "asymmetry": 0.0, "isotope": "105Pd", "quadrupole_coupling_size_MHz": 66.6, "highest_NQR_line_MHz": 20.0}, "Ga": {"Vzz_1e21_V_per_m2": -0.04, "asymmetry": 0.0, "Vzz_axis": "along c", "isotope": "69Ga", "quadrupole_coupling_size_MHz": 0.184, "highest_NQR_line_MHz": 0.092}}}, "ground_state": {"method": "r²SCAN", "program": "our DFT code", "energy_above_hull_meV_per_atom": 35, "magnetic_order": "antiferromagnetic"}, "notes_on_the_results": {"notes": ["At Ga, a coarser mesh of k-points changes the gradient by 41%.", "By Löwdin's projections, Ga's p orbital along the axis of Vzz holds 0.70 electrons, and the two across it 0.69 each on average. These counts move charge from anions to cations, so they compare only between sites with like neighbours, and to about 0.03 electron. In our tests an imbalance of under 0.2 electron followed the gradient poorly.", "The gradient at Pd1, Pd2, Pd3 and Pd4 is what is left of large parts that cancel. In our repeats of gradients over 0.3 × 10²¹ V/m² that passed our other checks, our DFT code's and VASP's sizes differed by over a quarter at 3 of 36 sites of Pd and 12 of 55 of Pt.", "At Cr, Pd1, Pd2, Pd3 and Pd4, a coarser mesh of k-points may change the gradient by up to a quarter, or by 0.04 × 10²¹ V/m² where it is small."]}, "run_times": {"this_property": ["Our DFT code, r²SCAN single point with electric field gradients, 2 runs (24 atoms, spin-polarised): 77 s (294 k-points) and 1.9 min (512 k-points) on 16 vCPUs (AMD EPYC).", "Our DFT code, r²SCAN single point (24 atoms, 294 k-points, spin-polarised): 87 s on 16 vCPUs (AMD EPYC).", "Together these used 74 vCPU-minutes."]}}